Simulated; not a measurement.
{"formula": "InGa7Sn2", "space_group": "Cmmm", "property": "Bader charges", "method": {"name": "r²SCAN, with Bader's analysis of the density", "program": "our DFT code", "known_error": "In our tests on over 100 crystals, our DFT code's and VASP's mean charges of an element differed by 0.01 e in the median, and by about 0.3 e at most, in perchlorates, where our DFT code's match a calculation with all the electrons."}, "notes": ["Sites are numbered by element in the order of the structure's list, and are given only where an element's atoms differ by 0.05 e or more.", "A Bader charge is not an oxidation state: in a salt it's usually smaller, and in an alloy it also counts how the atoms share the space.", "Our own script averages the atoms' charges, and gives any maximum of the density on a bond between two like atoms of a non-metal or metalloid to those atoms.", "Electrons between the atoms, as in an electride, count as an atom's unless the density has a maximum there.", "The values leave out spin–orbit coupling.", "The remaining notes are on the crystal's structure and ground state.", "r²SCAN puts grey tin, the reference for Sn, about 0.1 eV per atom too far below white tin, the metal (against the real difference in Mehl et al., arXiv:2010.07168). So a metal's formation energy can be about 0.1 eV too high for each Sn atom, as our fit to measured intermetallics also finds, with a wide scatter. That changes its energy above the hull only where elemental Sn is a competing phase."], "structure": {"cell": {"a": 6.241, "b": 18.511, "c": 3.892}, "sites": [["In", "2a", 0, 0, 0], ["Ga", "2c", 0.5, 0, 0.5], ["Ga", "4i", 0, 0.3825, 0], ["Ga", "8q", 0.2061, 0.1069, 0.5], ["Sn", "4j", 0, 0.264, 0.5]], "relaxed_in": "r²SCAN", "starting_structure": "a calculated one from the Alexandria database"}, "values": {"mean_charges_e": {"In": 0.3, "Ga": -0.06, "Sn": 0.07}, "charges_of_unlike_sites_e": {"Ga1": 0.0, "Ga2": -0.1, "Ga3": -0.06}, "mean_basin_volumes_Å3": {"In": 23.9, "Ga": 20.1, "Sn": 30.2}}, "ground_state": {"method": "r²SCAN", "program": "our DFT code", "energy_above_hull_meV_per_atom": 162, "magnetic_order": "none"}, "run_times": {"this_property": ["Our DFT code, r²SCAN single point with Bader charges (10 atoms, 384 k-points): 55 s on 4 vCPUs (Intel Xeon)."]}}